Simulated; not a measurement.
{"material": "amorphous Si₀.₅Sm₀.₅O₁.₂₇N₀.₃₂ on Si₃Ge", "family": "amorphous insulators on silicon, germanium and other cubic channels", "design": {"channel": "Si3Ge", "host": "Si", "guest": "Sm", "share": 0.5, "nitrogen": 0.2}, "what": "one cell of amorphous Si₀.₅Sm₀.₅O₁.₂₇N₀.₃₂", "formula": "Sm21N13O54Si21", "method": "Quenched from the melt with the learned potential PET-MAD, which also gave the vibrations, and relaxed with its cell in r²SCAN (our DFT code). The gap with vibrations is from one snapshot, so its difference from the gap at rest is noisy. A gap is at Γ. It passes over one filled level for every 20 anions, and up to as many empty ones that are spread over fewer than ten atoms. The optical permittivity is from r²SCAN in VASP.", "check_against_measurements": {"summary": "This method failed its check, against internal photoemission from one group on 12 channels and photoemission from seven groups on silicon. Between channels, a change in the insulator's conduction edge over the channel's valence edge was 0.68 eV off (root mean square), where 0.5 was allowed and predicting no change gives 0.70. A change of insulator was 0.69 eV off for electrons, against 0.64, and 0.87 for holes, against 0.92. Without silica, both were about twice as far off as predicting no change. Against internal photoemission, the conduction edges of insulators other than silica lay 0.5 eV too low on silicon, on average, and 0.5 eV too high on germanium. Barriers for holes were 0.7 eV too high on average, and Al₂O₃'s and HfO₂'s on silicon 0.9 to 2.3 eV too high. Nine of the alloy channels weren't compared, SiGe among them. The channel's gap, which the barrier for electrons subtracts, is unchecked, as are the density, the permittivity and the bonds.", "properties": {}}, "known_limit": "Where our DFT code holds a lanthanide's 4f shell in the core, it uses pslibrary's PAW files with an added f projector. That projector was set by agreement with VASP, so a repeat in VASP isn't wholly independent.", "caveats": ["The learned potential treated Sm as Y. DFT has Sm with its 4f shell in the core, so the edges leave out any 4f levels.", "By our own rule, a cell is partly crystallised if its cations' strongest Bragg peak is over half a perfect crystal's. Glassy ones have 0.15 to 0.4 of it, and some lie between.", "The hybrid's gaps of these glasses can miss those of real films by about 2 eV either way. Silica's is 9.9 eV against a measured 8.9 (Afanas'ev and Stesmans, 2000)."], "quench_ps": 13.8, "partly_crystallised": false, "density_g_cm3": 5.0, "optical_permittivity_zz": 3.372, "gap_ev": {"r2scan": 3.45, "hse06": 4.344, "dielectric_dependent_pbe0": 5.455, "dielectric_dependent_pbe0_with_vibrations": 5.209}, "cations": {"Si": {"anions_around": 4.0, "median_bond_angstrom": 1.658}, "Sm": {"anions_around": 6.619, "median_bond_angstrom": 2.419}}, "largest_force_left_ev_angstrom": 0.048, "structure_from_learned_potential": {"lattice_angstrom": [[11.484, 0.0, 0.0], [0.0, 11.484, 0.0], [0.0, 0.0, 11.484]], "sites_fractional": [["Si", 0.7164, 0.0683, 0.8028], ["N", 0.2622, 0.3554, 0.5066], ["N", 0.4759, 0.3593, 0.087], ["Si", 0.3529, 0.0031, 0.3698], ["O", 0.6897, 0.541, 0.0945], ["N", 0.071, 0.6146, 0.1359], ["O", 0.5131, 0.4824, 0.5909], ["O", 0.0034, 0.8336, 0.1874], ["O", 0.6721, 0.0921, 0.9345], ["O", 0.8282, 0.9906, 0.5585], ["Sm", 0.7678, 0.8002, 0.6574], ["O", 0.8742, 0.649, 0.2564], ["O", 0.7929, 0.175, 0.7502], ["N", 0.7904, 0.9397, 0.8093], ["O", 0.4552, 0.1568, 0.9616], ["Si", 0.0796, 0.7534, 0.5468], ["Sm", 0.1905, 0.816, 0.2169], ["O", 0.5231, 0.8898, 0.8779], ["Si", 0.2757, 0.8144, 0.5274], ["Sm", 0.3336, 0.3167, 0.2781], ["O", 0.2249, 0.4514, 0.7554], ["Si", 0.6054, 0.4016, 0.5195], ["Si", 0.9216, 0.9596, 0.879], ["Sm", 0.2186, 0.7923, 0.8261], ["Sm", 0.1502, 0.076, 0.7061], ["O", 0.9171, 0.4207, 0.5273], ["O", 0.0617, 0.2487, 0.7004], ["O", 0.0987, 0.3421, 0.9376], ["Sm", 0.8835, 0.0069, 0.196], ["Sm", 0.9367, 0.2636, 0.8373], ["O", 0.2199, 0.7558, 0.0302], ["O", 0.2161, 0.9927, 0.3203], ["O", 0.2971, 0.6749, 0.2684], ["Si", 0.4289, 0.625, 0.2704], ["Si", 0.9481, 0.7055, 0.1543], ["O", 0.3908, 0.6967, 0.8371], ["Sm", 0.0934, 0.4099, 0.6115], ["O", 0.5281, 0.2357, 0.2748], ["N", 0.0741, 0.6104, 0.5576], ["O", 0.0673, 0.5144, 0.3486], ["Sm", 0.2452, 0.5597, 0.4294], ["Si", 0.2911, 0.21, 0.5311], ["O", 0.6613, 0.7805, 0.1494], ["O", 0.8703, 0.4352, 0.7564], ["Si", 0.5224, 0.1747, 0.4033], ["Si", 0.6204, 0.664, 0.0857], ["Sm", 0.4351, 0.0518, 0.8043], ["Sm", 0.7297, 0.5158, 0.8864], ["O", 1.0, 0.8419, 0.8522], ["Si", 0.9493, 0.7087, 0.8898], ["N", 0.17, 0.8403, 0.632], ["O", 0.6103, 0.0653, 0.4201], ["Sm", 0.1066, 0.2504, 0.1148], ["Sm", 0.549, 0.6622, 0.5274], ["Si", 0.3881, 0.2677, 0.017], ["O", 0.5868, 0.7389, 0.7114], ["Si", 0.8557, 0.3197, 0.1069], ["O", 0.8382, 0.6771, 0.811], ["O", 0.1718, 0.7783, 0.4257], ["O", 0.9602, 0.3979, 0.1707], ["O", 0.0032, 0.0699, 0.8464], ["O", 0.2435, 0.5239, 0.9817], ["N", 0.3323, 0.178, 0.6709], ["O", 0.9489, 0.8079, 0.5072], ["O", 0.6083, 0.0656, 0.7085], ["N", 0.6024, 0.6789, 0.9408], ["O", 0.6909, 0.0133, 0.1604], ["N", 0.553, 0.267, 0.5108], ["O", 0.5536, 0.4454, 0.8345], ["O", 0.3557, 0.9233, 0.4897], ["O", 0.1826, 0.4101, 0.1866], ["Sm", 0.4468, 0.5233, 0.9621], ["N", 0.9884, 0.0289, 0.3779], ["O", 0.516, 0.7106, 0.3411], ["Sm", 0.9076, 0.5942, 0.4342], ["Sm", 0.6213, 0.8816, 0.3242], ["O", 0.4368, 0.9529, 0.2731], ["O", 0.1699, 0.1219, 0.5089], ["O", 0.8885, 0.7126, 0.0235], ["Sm", 0.598, 0.4309, 0.2317], ["O", 0.2888, 0.2144, 0.1023], ["O", 0.83, 0.3667, 0.9773], ["O", 0.671, 0.7976, 0.4965], ["O", 0.1348, 0.2016, 0.2956], ["O", 0.9215, 0.1911, 0.0994], ["O", 0.6577, 0.4765, 0.4121], ["O", 0.7151, 0.3671, 0.6089], ["Si", 0.0676, 0.487, 0.2123], ["Si", 0.1493, 0.6326, 0.01], ["O", 0.3516, 0.696, 0.5387], ["N", 0.0752, 0.6367, 0.8857], ["Sm", 0.6916, 0.9, 0.9959], ["N", 0.4148, 0.4896, 0.3232], ["Si", 0.2064, 0.4166, 0.8896], ["O", 0.8831, 0.9562, 0.0148], ["Si", 0.8234, 0.4586, 0.6262], ["Si", 0.896, 0.9384, 0.4472], ["Sm", 0.6077, 0.1721, 0.0989], ["Si", 0.5223, 0.7524, 0.8373], ["N", 0.3733, 0.1455, 0.4136], ["O", 0.2647, 0.9739, 0.8221], ["O", 0.4879, 0.6224, 0.1365], ["O", 0.782, 0.5913, 0.5942], ["Si", 0.1177, 0.0898, 0.3777], ["O", 0.7368, 0.3011, 0.178], ["O", 0.3298, 0.3395, 0.903], ["Sm", 0.4036, 0.3678, 0.6991], ["Sm", 0.7128, 0.1523, 0.5709], ["O", 0.8127, 0.9025, 0.3394]]}, "structure_after_r2scan": {"lattice_angstrom": [[11.779, 0.07, -0.035], [0.07, 11.503, -0.075], [-0.035, -0.075, 11.75]], "sites_fractional": [["Si", 0.7155, 0.0671, 0.8052], ["N", 0.2649, 0.3558, 0.5059], ["N", 0.4683, 0.3568, 0.0941], ["Si", 0.3532, 0.0048, 0.3704], ["O", 0.684, 0.5377, 0.09], ["N", 0.0686, 0.6142, 0.1338], ["O", 0.5198, 0.4826, 0.5978], ["O", 0.0021, 0.8338, 0.1856], ["O", 0.6669, 0.0875, 0.9326], ["O", 0.8367, 0.9916, 0.5573], ["Sm", 0.7698, 0.7994, 0.6602], ["O", 0.8751, 0.651, 0.2502], ["O", 0.7852, 0.1774, 0.7585], ["N", 0.7951, 0.943, 0.8099], ["O", 0.4548, 0.1578, 0.963], ["Si", 0.0813, 0.7585, 0.5415], ["Sm", 0.1914, 0.8204, 0.2117], ["O", 0.5259, 0.8872, 0.8781], ["Si", 0.2722, 0.8182, 0.524], ["Sm", 0.3362, 0.316, 0.2757], ["O", 0.2262, 0.4497, 0.7602], ["Si", 0.6071, 0.4018, 0.5242], ["Si", 0.9227, 0.9593, 0.8785], ["Sm", 0.2177, 0.7823, 0.8187], ["Sm", 0.1496, 0.07, 0.6999], ["O", 0.9168, 0.4233, 0.5278], ["O", 0.0586, 0.2469, 0.6992], ["O", 0.1034, 0.3398, 0.9344], ["Sm", 0.8863, 0.0109, 0.1958], ["Sm", 0.9371, 0.2624, 0.8398], ["O", 0.2138, 0.751, 0.0259], ["O", 0.2192, 0.9961, 0.3223], ["O", 0.3002, 0.6779, 0.265], ["Si", 0.4288, 0.6276, 0.2717], ["Si", 0.9487, 0.706, 0.1523], ["O", 0.3946, 0.6965, 0.8348], ["Sm", 0.0954, 0.4094, 0.6115], ["O", 0.5322, 0.2367, 0.282], ["N", 0.0734, 0.6166, 0.5577], ["O", 0.0627, 0.5181, 0.3448], ["Sm", 0.2429, 0.5606, 0.4259], ["Si", 0.2925, 0.2099, 0.529], ["O", 0.6607, 0.7747, 0.1507], ["O", 0.8695, 0.4337, 0.7525], ["Si", 0.5223, 0.1768, 0.4076], ["Si", 0.6169, 0.6615, 0.0861], ["Sm", 0.4369, 0.05, 0.8039], ["Sm", 0.7261, 0.5143, 0.8836], ["O", 0.9961, 0.838, 0.8523], ["Si", 0.9468, 0.7076, 0.8925], ["N", 0.168, 0.8478, 0.6239], ["O", 0.6078, 0.0664, 0.4223], ["Sm", 0.1057, 0.2479, 0.1122], ["Sm", 0.5456, 0.6633, 0.5284], ["Si", 0.3859, 0.266, 0.0193], ["O", 0.5892, 0.7358, 0.7174], ["Si", 0.8561, 0.3241, 0.1048], ["O", 0.8356, 0.6778, 0.818], ["O", 0.1726, 0.7777, 0.4239], ["O", 0.9588, 0.4001, 0.17], ["O", 0.004, 0.0655, 0.8445], ["O", 0.2379, 0.5226, 0.9816], ["N", 0.3315, 0.1751, 0.6656], ["O", 0.9542, 0.811, 0.5001], ["O", 0.6136, 0.0579, 0.7086], ["N", 0.5969, 0.6784, 0.9448], ["O", 0.6944, 0.009, 0.1601], ["N", 0.5526, 0.2694, 0.5137], ["O", 0.5483, 0.4403, 0.8382], ["O", 0.3522, 0.9235, 0.4859], ["O", 0.1778, 0.4118, 0.1882], ["Sm", 0.4421, 0.5226, 0.9672], ["N", 0.9948, 0.028, 0.3813], ["O", 0.5132, 0.7124, 0.3416], ["Sm", 0.9053, 0.6006, 0.4338], ["Sm", 0.6235, 0.8821, 0.3237], ["O", 0.4349, 0.9538, 0.2757], ["O", 0.1732, 0.1269, 0.5039], ["O", 0.8893, 0.7165, 0.0243], ["Sm", 0.599, 0.4341, 0.2366], ["O", 0.2896, 0.211, 0.0999], ["O", 0.8315, 0.3735, 0.9794], ["O", 0.674, 0.7956, 0.4965], ["O", 0.1317, 0.1986, 0.2933], ["O", 0.9193, 0.1957, 0.0908], ["O", 0.6543, 0.4778, 0.4197], ["O", 0.719, 0.368, 0.606], ["Si", 0.0638, 0.4888, 0.2112], ["Si", 0.1427, 0.6296, 0.0088], ["O", 0.3476, 0.701, 0.5409], ["N", 0.0678, 0.631, 0.8885], ["Sm", 0.6975, 0.892, 0.9946], ["N", 0.4155, 0.4937, 0.3253], ["Si", 0.2076, 0.4139, 0.8906], ["O", 0.8874, 0.9597, 0.0117], ["Si", 0.825, 0.4586, 0.6251], ["Si", 0.902, 0.9412, 0.4464], ["Sm", 0.6079, 0.1713, 0.0994], ["Si", 0.5232, 0.7502, 0.8392], ["N", 0.3767, 0.1459, 0.4154], ["O", 0.2667, 0.9676, 0.8184], ["O", 0.4906, 0.6209, 0.1422], ["O", 0.7833, 0.5914, 0.5986], ["Si", 0.1194, 0.0909, 0.3774], ["O", 0.7409, 0.3029, 0.1747], ["O", 0.3289, 0.3377, 0.9077], ["Sm", 0.4057, 0.3665, 0.6991], ["Sm", 0.7157, 0.1514, 0.5737], ["O", 0.8168, 0.908, 0.3428]]}, "run_times": ["r²SCAN and HSE06 on the channel's crystal in our DFT code (8 atoms): 120 s on 16 vCPUs (Intel Xeon).", "melt, quench and vibrations of the glass with PET-MAD, 6 runs (109 atoms): 1,698 to 2,359 s each on 4 vCPUs (AMD EPYC).", "r²SCAN relaxation of the glass in our DFT code, 6 runs (109 atoms): 157 to 579 s each on 16 vCPUs (AMD EPYC, Intel Xeon).", "levels of the glass in our DFT code, once with HSE06 and twice with dielectric-dependent PBE0, 6 runs (109 atoms): 177 to 545 s each on 16 vCPUs (AMD EPYC, Intel Xeon).", "melt and quench of the insulator on the channel with PET-MAD, 10 runs (227 atoms): 694 to 3,083 s each on 16 vCPUs (AMD EPYC, Intel Xeon).", "r²SCAN relaxation of the stack in our DFT code, 10 runs (227 atoms): 159 to 442 s each on 16 vCPUs (AMD EPYC, Intel Xeon)."]}